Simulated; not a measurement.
{"material": "P6/mmm ZrB₂(10-11) on Cmcm ScGe(111)", "family": "joints between two conductors", "design": {"substrate": "ScGe", "film": "ZrB2", "fit": 1}, "method": "One abrupt interface between two stoichiometric slabs in vacuum, at 0 K, with the film strained to the substrate. Indices are on the axes of each space group's standard setting. Each crystal was relaxed beforehand in r²SCAN+rVV10 in VASP. The learned potential PET-MAD ranked its faces and endings, and with D3 chose the arrangement, and but for magnetic metals and some other magnets set the film's thinning and inner displacements and each slab's far face, which DFT holds as they are. r²SCAN+rVV10 in our DFT code (PAW, 480 eV, dipole correction) relaxed up to 6 Å on each side of the interface, and the same atoms of each slab alone, for up to three pairs of endings. The values are those of the pair with the highest work of separation less the cost of its two cuts, which is the potential's less what the bare slabs gain in DFT.", "check_against_measurements": {"summary": "The works were compared with published values for 30 pairs. The 6 pairs of solid elements, whose values rest on estimated surface energies, were 0.27 J/m² off (root mean square), but the 24 of a metal on a carbide, nitride or boride, mostly measured as liquid drops and then raised by 28% (the median by which the solid metals' calculated surface energies exceed their liquids' measured surface tensions), were 1.3 J/m² too high on average, and their differences hardly beat predicting none (1.15 against 1.26 J/m²). The work functions of 41 faces, nearly all of elements, were 0.31 eV off, and 0.11 eV too low on average. Works between other compounds, and the distance, are unchecked. About a fifth of the library was added after this comparison: most of its magnets, ordered alloys and semimetals, every crystal of over 24 atoms, and those with Pr, Nd or a noble gas.", "properties": {"work of separation": {"bar": "missed, with an error in a change of 1.18 J/m², against a bar of 0.45 and 1.44 for predicting no change", "least_change_taken_as_resolved": "1.45 J/m²"}, "contact potential": {"bar": "missed, with an error in a change of 0.41 eV, against a bar of 0.30 and 0.82 for predicting no change", "least_change_taken_as_resolved": "0.45 eV"}}}, "warnings": ["Nothing tests how far the two crystals would react in time, or whether this interface could be grown. Other faces, endings or oxygen contents can give very different values."], "substrate": {"formula": "ScGe", "space_group": "Cmcm", "lattice_lengths_A": [4.009, 10.064, 3.758], "face": "(111)", "cells_in_the_ending": 1, "outer_planes_before_relaxing": "ScGe, ScGe at 0.8 Å, ScGe at 2.7 Å", "on_the_relaxed_bare_face": "each element's outermost atom lies at a depth of 0.0 Å for Ge and 0.3 Å for Sc", "bare_work_function_eV": 4.18}, "film": {"formula": "ZrB2", "space_group": "P6/mmm", "lattice_lengths_A": [3.165, 3.165, 3.547], "face": "(10-11)", "cells_in_the_ending": 1, "outer_planes_before_relaxing": "B, Zr at 0.4 Å, B at 0.7 Å, B at 2.2 Å", "on_the_relaxed_bare_face": "each element's outermost atom lies at a depth of 0.0 Å for B and 0.2 Å for Zr", "note": "The lattice lengths are the unstrained crystal's, and the bare levels the strained film's.", "bare_work_function_eV": 4.03}, "fit": "4 cells of ZrB₂(10-11) on 2 of ScGe(111), with [1-210] along [11-2], in 57.3 Å² and 112 atoms; the film is strained by +4.2% and −3.1% in the plane and +0.0% along its normal", "values": {"work_of_separation_J_per_m2": 2.76, "shortest_distance_across_A": 2.26, "contact_potential_eV": -0.15}, "standard_errors": {}, "definitions": {"work_of_separation_J_per_m2": "The energy to part the interface into two relaxed slabs, with the film still strained.", "shortest_distance_across_A": "The shortest distance between an atom of the substrate and one of the film.", "contact_potential_eV": "The film's work function less the substrate's, on the bare faces that join."}, "search": ["the learned potential PET-MAD, with D3's dispersion, relaxed 32 placings, and has a work of separation of 3.12 J/m² for this one", "ScGe ends, before relaxing and in one cell of its face, in ScGe, ScGe at 0.8 Å, ScGe at 2.7 Å", "ZrB₂ ends, before relaxing and in one cell of its face, in B, Zr at 0.4 Å, B at 0.7 Å, B at 2.2 Å"], "other_endings": [], "bonding": "shortest distance across 2.26 Å (B–Ge, the film's atom first); contacts within 1.17 times their covalent radii and 0.7 Å of both atoms' shortest: B–Ge 5.2 per nm² at 2.26–2.37 Å, B–Sc 15.7 per nm² at 2.29–2.95 Å, Zr–Ge 8.7 per nm² at 2.60–3.00 Å, Zr–Sc 5.2 per nm² at 3.18–3.29 Å", "structure": {"cell_A": [[-3.933, 5.291, 0.0], [-6.9, -5.291, 0.0], [0.0, 0.0, 38.4]], "symbols": "Ge Sc Sc Ge Ge Sc Sc Ge Ge Sc Sc Ge Ge Sc Sc Ge Ge Sc Sc Ge Ge Sc Sc Ge Ge Sc Sc Ge Ge Sc Sc Ge Ge Sc Sc Ge Ge Sc Sc Ge B Zr B B Zr B B Zr B B Zr B B Zr B B Zr B B Zr B B Zr B B Zr B B Zr B B Zr B B Zr B B Zr B B Zr B B Zr B B Zr B B Zr B B Zr B B Zr B B Zr B B Zr B B Zr B B Zr B B Zr B", "substrate_atoms": 40, "positions_from_the_learned_potential_A": [[-7.87, -3.72, 6.91], [-6.62, -1.15, 7.22], [-3.75, 1.01, 7.73], [-9.35, -1.81, 7.67], [-7.79, -0.97, 9.67], [-1.17, 1.56, 9.75], [-3.72, 3.62, 10.33], [-4.03, 0.86, 10.47], [-2.35, 1.69, 12.26], [-8.07, -1.07, 12.39], [-6.69, -4.31, 12.99], [-4.03, 3.5, 13.11], [-9.29, -0.96, 15.02], [-2.69, 1.6, 15.13], [-6.69, -1.64, 15.58], [-7.0, -4.38, 15.71], [-3.84, 1.69, 18.13], [-9.67, -1.07, 18.09], [-1.21, 1.34, 18.23], [-6.58, -1.74, 18.29], [-6.38, 1.57, 6.91], [-5.14, 4.14, 7.22], [-9.17, 1.01, 7.73], [-3.94, -1.81, 7.67], [-2.37, -0.97, 9.67], [-6.58, 1.56, 9.75], [-5.2, -1.68, 10.33], [-9.45, 0.86, 10.47], [-7.77, 1.69, 12.26], [-2.66, -1.07, 12.39], [-5.21, 0.98, 12.99], [-5.51, -1.79, 13.11], [-3.82, -0.93, 14.87], [-8.05, 1.57, 14.99], [-5.2, 3.67, 15.62], [-5.47, 0.9, 15.71], [-5.26, -3.7, 17.49], [-4.11, -1.07, 17.55], [-6.59, 1.01, 18.16], [-5.55, 3.97, 18.3], [-5.08, -1.43, 31.49], [-2.63, -1.63, 31.24], [-4.57, -3.12, 30.99], [-5.46, -3.79, 29.47], [-4.94, -1.33, 29.07], [-2.46, -1.5, 28.75], [-3.33, -2.16, 27.3], [-5.27, -3.66, 26.94], [-4.76, -1.19, 26.58], [-5.61, -1.84, 25.14], [-3.13, -2.0, 24.78], [-5.08, -3.5, 24.42], [-3.47, -0.19, 22.97], [-5.43, -1.69, 22.62], [-2.94, -1.84, 22.25], [-3.82, -2.53, 20.78], [-3.3, -0.06, 20.46], [-5.26, -1.44, 20.09], [-2.61, 2.54, 31.49], [-7.07, -2.95, 31.24], [-2.1, 0.85, 30.99], [-2.99, 0.17, 29.47], [-2.48, 2.64, 29.07], [-6.9, -2.83, 28.75], [-7.76, -3.48, 27.3], [-2.81, 0.31, 26.94], [-2.29, 2.78, 26.58], [-3.15, 2.13, 25.14], [-7.56, -3.34, 24.78], [-2.6, 0.46, 24.41], [-7.91, -1.52, 23.0], [-2.94, 2.27, 22.61], [-7.35, -3.21, 22.23], [-1.33, 1.41, 20.76], [-7.75, -1.38, 20.59], [-2.73, 2.41, 20.06], [-7.04, 1.22, 31.49], [-4.6, 1.02, 31.24], [-6.54, -0.47, 30.99], [-7.43, -1.15, 29.47], [-6.91, 1.32, 29.07], [-4.43, 1.14, 28.75], [-5.29, 0.49, 27.3], [-7.24, -1.01, 26.94], [-6.72, 1.46, 26.58], [-7.58, 0.81, 25.14], [-5.09, 0.64, 24.79], [-7.04, -0.87, 24.43], [-5.44, 2.45, 23.0], [-7.4, 0.96, 22.68], [-4.89, 0.78, 22.28], [-5.8, 0.15, 20.85], [-5.25, 2.55, 20.55], [-7.21, 1.1, 20.35], [-0.64, -0.1, 31.49], [-9.03, -0.31, 31.24], [-4.07, 3.49, 30.99], [-4.96, 2.82, 29.47], [-0.51, -0.0, 29.07], [-8.86, -0.18, 28.75], [-9.73, -0.84, 27.3], [-4.77, 2.96, 26.94], [-0.32, 0.14, 26.58], [-1.18, -0.51, 25.14], [-9.53, -0.69, 24.78], [-4.57, 3.11, 24.42], [-5.94, -4.16, 22.96], [-0.98, -0.37, 22.6], [-9.34, -0.53, 22.26], [-3.27, 4.09, 20.75], [-5.73, -4.01, 20.39], [-0.73, -0.28, 20.06]], "relaxed_positions_A": [[-7.87, -3.72, 6.91], [-6.62, -1.15, 7.22], [-3.75, 1.01, 7.73], [-9.35, -1.81, 7.67], [-7.79, -0.97, 9.67], [-1.17, 1.56, 9.75], [-3.72, 3.62, 10.33], [-4.03, 0.86, 10.47], [-2.35, 1.69, 12.26], [-8.07, -1.07, 12.39], [-6.69, -4.31, 12.99], [-4.03, 3.5, 13.11], [-9.3, -0.94, 15.02], [-2.69, 1.64, 15.14], [-6.67, -1.61, 15.59], [-7.0, -4.35, 15.72], [-3.84, 1.69, 18.16], [-9.66, -1.05, 18.1], [-1.2, 1.31, 18.23], [-6.57, -1.75, 18.33], [-6.38, 1.57, 6.91], [-5.14, 4.14, 7.22], [-9.17, 1.01, 7.73], [-3.94, -1.81, 7.67], [-2.37, -0.97, 9.67], [-6.58, 1.56, 9.75], [-5.2, -1.68, 10.33], [-9.45, 0.86, 10.47], [-7.77, 1.69, 12.26], [-2.66, -1.07, 12.39], [-5.21, 0.98, 12.99], [-5.51, -1.79, 13.11], [-3.82, -0.89, 14.89], [-8.05, 1.6, 14.99], [-5.2, 3.71, 15.63], [-5.48, 0.94, 15.71], [-5.27, -3.69, 17.47], [-4.11, -1.06, 17.54], [-6.61, 1.01, 18.19], [-5.56, 3.92, 18.33], [-5.06, -1.42, 31.54], [-2.61, -1.63, 31.29], [-4.55, -3.12, 31.04], [-5.44, -3.79, 29.52], [-4.93, -1.32, 29.12], [-2.44, -1.5, 28.8], [-3.31, -2.15, 27.35], [-5.26, -3.65, 26.99], [-4.74, -1.18, 26.63], [-5.59, -1.83, 25.19], [-3.12, -2.0, 24.84], [-5.07, -3.5, 24.48], [-3.46, -0.19, 23.01], [-5.42, -1.7, 22.65], [-2.94, -1.85, 22.28], [-3.81, -2.54, 20.85], [-3.31, -0.06, 20.48], [-5.24, -1.45, 20.13], [-2.59, 2.55, 31.54], [-7.05, -2.95, 31.29], [-2.09, 0.85, 31.04], [-2.98, 0.18, 29.52], [-2.46, 2.65, 29.12], [-6.88, -2.82, 28.8], [-7.74, -3.48, 27.35], [-2.79, 0.32, 26.99], [-2.27, 2.79, 26.63], [-3.13, 2.14, 25.19], [-7.55, -3.34, 24.82], [-2.59, 0.46, 24.47], [-7.9, -1.52, 23.04], [-2.93, 2.27, 22.65], [-7.35, -3.22, 22.27], [-1.32, 1.41, 20.78], [-7.74, -1.38, 20.62], [-2.72, 2.41, 20.12], [-7.02, 1.22, 31.54], [-4.58, 1.02, 31.29], [-6.52, -0.47, 31.04], [-7.41, -1.14, 29.52], [-6.89, 1.32, 29.12], [-4.41, 1.15, 28.8], [-5.28, 0.49, 27.35], [-7.22, -1.01, 26.99], [-6.7, 1.46, 26.63], [-7.56, 0.81, 25.19], [-5.07, 0.64, 24.84], [-7.03, -0.87, 24.48], [-5.42, 2.45, 23.04], [-7.39, 0.95, 22.72], [-4.89, 0.77, 22.32], [-5.79, 0.14, 20.88], [-5.24, 2.54, 20.61], [-7.2, 1.1, 20.4], [-0.62, -0.1, 31.54], [-9.01, -0.3, 31.29], [-4.05, 3.5, 31.04], [-4.94, 2.82, 29.52], [-0.49, 0.0, 29.12], [-8.84, -0.18, 28.8], [-9.71, -0.83, 27.35], [-4.76, 2.96, 26.99], [-0.3, 0.14, 26.63], [-1.16, -0.51, 25.19], [-9.52, -0.69, 24.83], [-4.56, 3.11, 24.47], [-5.93, -4.16, 23.0], [-0.97, -0.38, 22.63], [-9.34, -0.54, 22.3], [-3.26, 4.09, 20.78], [-5.72, -4.01, 20.42], [-0.72, -0.27, 20.1]], "largest_force_eV_per_A": 0.019}, "run_times": ["structure search with the learned potential PET-MAD and D3 (112 atoms): 208 s on 16 vCPUs (AMD EPYC).", "r²SCAN+rVV10 relaxation of a slab in our DFT code, 3 runs (40 to 112 atoms): 59 to 214 s each on 16 vCPUs (Intel Xeon).", "r²SCAN+rVV10 single point of a slab in our DFT code, 3 runs (40 to 112 atoms): 35 to 209 s each on 16 vCPUs (Intel Xeon)."]}